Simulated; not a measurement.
{"formula": "Pb2Pu2O7", "space_group": "Cm", "property": "relaxed structure and formation energy", "method": {"name": "r²SCAN+U (U = 1 eV on Pu)", "program": "dft", "known_error": "On 18 oxides and halides of Np and Pu in our tests, each left out of the fit of its elements' energies, it missed measured formation enthalpies by 0.04 eV per atom on average, but, partly against estimated enthalpies, it put some halides 0.05 to 0.27 too low."}, "notes": ["A learned potential took the relaxation's first steps, and DFT finished it. No distortion of lower symmetry was looked for, except any that an order of spins or orbitals brings, so the crystal may be unstable against one.", "The values with spin–orbit coupling rest on a further run, with no atom moved and the spins started along c. All the others leave it out. Without spin–orbit coupling, the formation energy of a compound of Pb or Bi is probably too low.", "The hull is built from a list of measured and predicted phases of these elements, in the same method. Most of those were relaxed by a learned potential and then loosely by DFT, which in a few left the potential's cell as it was.", "The energies of the metals with a U, and of O₂, F₂ and Cl₂, each have a shift that is fitted to measured formation enthalpies.", "The density takes Pu's mass number as 244.", "A label such as Pb1 counts that element's sites, in the structure's order.", "The formation energy is relative to fcc Pb, Pu's fitted energy and O₂'s fitted energy.", "Our list of phases has no other structure of this formula, so none was compared.", "The moments on plutonium are the spins alone, without the orbital moment, which opposes the spin and is usually as large or larger. The real moments on plutonium, and their order, may be quite different, or they may vanish.", "Plutonium has no stable isotope, so this crystal is radioactive.", "The formation energy isn't corrected for spin–orbit coupling.", "In our tests on NpO₂ and PuO₂, the gap in r²SCAN+U was 0.9 to 1.4 eV too narrow (against the measured gaps in McCleskey et al., J. Appl. Phys. 113, 013515, 2013).", "r²SCAN+U can choose the wrong magnetic order, or give one to a crystal that really has none.", "With a U, an order of the f orbitals can distort a crystal far more than it really does."], "caution": "Some of these results are doubtful; see the notes after them.", "structure": {"cell": {"a": 13.794, "b": 8.026, "c": 7.958, "beta": 125.12}, "sites": [["Pb", "2a", 0, 0, 0], ["Pb", "2a", 0.0411, 0, 0.5275], ["Pb", "4b", 0.2698, 0.2427, 0.0703], ["Pu", "2a", 0.5193, 0, 0.0343], ["Pu", "2a", 0.5199, 0, 0.5337], ["Pu", "4b", 0.2714, 0.2513, 0.5379], ["O", "2a", 0.1531, 0, 0.9696], ["O", "2a", 0.2014, 0, 0.4829], ["O", "2a", 0.4438, 0, 0.2165], ["O", "2a", 0.5892, 0, 0.8457], ["O", "2a", 0.8434, 0, 0.6213], ["O", "2a", 0.921, 0, 0.1795], ["O", "4b", 0.1395, 0.2979, 0.5938], ["O", "4b", 0.1537, 0.3055, 0.2218], ["O", "4b", 0.3904, 0.1953, 0.4527], ["O", "4b", 0.3978, 0.2067, 0.8526]], "relaxed_in": "r²SCAN+U (U = 1 eV on Pu)", "before_relaxation": {"source": "a calculated one from the Alexandria database", "space_group": "Fd-3m", "origin_choice": 2, "cell": {"a": 11.277}, "sites": [["Pb", "16c", 0, 0, 0], ["Pu", "16d", 0.5, 0.5, 0.5], ["O", "8a", 0.125, 0.125, 0.125], ["O", "48f", 0.4295, 0.125, 0.125]]}}, "values": {"formation_energy_eV_per_atom": -2.371, "energy_above_hull_meV_per_atom": 142, "band_gap_eV": 0.36, "gap_is_direct": false, "least_direct_gap_eV": 0.4, "density_g_per_cm3": 9.35, "volume_Å3_per_atom": 16.38, "magnetic_order": "ferromagnetic", "kind_of_order_is_decided_in_this_method": true, "net_moment_μB_per_formula_unit": 6.0, "band_gap_with_spin_orbit_eV": 0.26, "dimensions_of_bonding": 3, "is_polar": true, "nearest_neighbours_Å": {"Pu–O": 2.08, "Pb–O": 2.24}, "neighbours": {"Pb1": "5 O at 2.24 to 2.65 Å [2 more O at 3.05 Å]", "Pb2": "5 O at 2.27 to 2.92 Å [2 more O at 3.04 Å]", "Pb3": "6 O at 2.35 to 2.92 Å [2 more O at 3.12 to 3.16 Å]", "Pu1": "6 O (1 at 2.20, 2 at 2.21 and 3 at 2.22 Å) [PuO₆ octahedron, angles 86 to 98°]", "Pu2 and Pu3": "6 O at 2.08 to 2.18 Å [PuO₆ octahedron, angles 83 to 97°]", "O1": "4 Pb (1 at 2.26, 2 at 2.35 and 1 at 2.92 Å)", "O2, O5, O7, O8, O9 and O10": "2 Pu at 2.10 to 2.22 Å (Pu–O–Pu 135 to 137°) and 1 Pb at 2.43 to 2.65 Å", "O3 and O4": "2 Pu at 2.08 to 2.22 Å (133 to 137° apart) and 2 Pb at 2.77 to 2.92 Å", "O6": "4 Pb (1 at 2.24, 1 at 2.27 and 2 at 2.70 Å, the nearest two 120° apart)"}, "shortest_distances_of_other_pairs_Å": {"Pb–Pu": 3.71, "Pb–Pb": 3.9, "Pu–Pu": 3.97}, "lowest_mixture_of_other_formulas": [{"formula": "PuO2", "space_group": "Fm-3m", "share_of_atoms": 0.545, "formation_energy_eV_per_atom": -3.613, "structure_is_from": "the Materials Project"}, {"formula": "Pb3O4", "space_group": "P4_2/mbc", "share_of_atoms": 0.318, "formation_energy_eV_per_atom": -1.251, "structure_is_from": "the Materials Project"}, {"formula": "PbO2", "space_group": "P4_2/mnm", "share_of_atoms": 0.136, "formation_energy_eV_per_atom": -1.063, "structure_is_from": "the Materials Project"}], "energy_above_that_mixture_meV_per_atom": 142}, "notes_on_the_results": {"notes": ["The crystal's relaxation began in space group Fd-3m with 22 atoms in the primitive cell, and didn't keep that symmetry.", "Through their 5 O, Pb1 and Pb2 each share edges with 2 Pu, and corners with 6 Pb (Pb–O–Pb 101 to 120°) and 2 Pu. Through its 6 O, Pb3 shares edges with 2 Pb and 3 Pu, and corners with 4 Pb (Pb–O–Pb 101 to 117°) and 2 Pu. Through their 6 O, Pu1 and Pu2 each share edges with 2 Pb, and corners with 4 Pb and 6 Pu (Pu–O–Pu 133 to 137°). Through its 6 O, Pu3 shares edges with 3 Pb, and corners with 6 Pu (Pu–O–Pu 135 to 137°).", "Occupations of the f shells' natural orbitals, out of 1 for each spin, with U = 1 eV on Pu: Pu1, majority 0.98, 0.97 × 2, 0.95, 0.18 × 2, 0.10 and minority 0.12 × 3, 0.05, 0.04 × 2, 0.00; Pu3, majority 0.98 × 3, 0.38, 0.31, 0.29, 0.01 and minority 0.21, 0.19, 0.18, 0.07, 0.06 × 2, 0.00; Pu2, majority 0.99, 0.98 × 2, 0.40, 0.30, 0.29, 0.01 and minority 0.22, 0.18 × 2, 0.07, 0.06, 0.05, 0.00. These 5f orbitals are found without spin–orbit coupling, which would mix them, so the real states are combinations of them.", "The electrons with a U may settle in several states, and this is the lowest that a search found in this cell. The orbitals with a U have less symmetry than the starting structure, and the atoms were free to follow.", "The band gap is indirect, from the zone-boundary point k = (0, 0, 0.5) to the zone-boundary point k = (1, 0, −0.5). Both edges of the gap belong to the majority spin. The least direct gap within one spin lies at the zone-boundary point k = (1, 0, −0.5). Here k is in the reciprocal axes of the conventional cell.", "Spin–orbit coupling changes the gap by at most a third, and on average narrows the direct gaps by under a third of the least one, so the bands are taken not to be inverted by it."]}, "run_times": {"relaxation_and_ground_state": ["The learned potential PET-OMat, first guess at the structure, which DFT may not use (22 atoms): 16 s on 4 vCPUs (Intel Xeon).", "r²SCAN+U single point, 3 runs (22 atoms): from 59 s to 82 s (both of those: 3×3×3 k-mesh, spin-polarised) on 4 vCPUs (Intel Xeon), summing to 3.5 min.", "r²SCAN+U single point, 59 runs: from 27 s (22 atoms, 48 k-points, spin-polarised, light settings) to 9.7 min (44 atoms, 32 k-points, spin-polarised, light settings) on 16 vCPUs, summing to 1.8 h.", "r²SCAN+U single point (44 atoms, 256 k-points, spin-polarised): 33 min on 32 vCPUs (Intel Xeon).", "r²SCAN+U search for the lowest filling of the orbitals, 3 runs (spin-polarised, light settings): from 3.4 min (44 atoms, 4 k-points) to 12 min (22 atoms, 2×2×2 k-mesh) on 4 vCPUs, summing to 24 min.", "r²SCAN+U relaxation, 15 runs (spin-polarised): from 3.9 min (22 atoms, 5×5×5 k-mesh, 5 steps) to 2.2 h (44 atoms, 32 k-points, 15 steps) on 16 vCPUs, summing to 9.0 h.", "r²SCAN+U relaxation (44 atoms, 256 k-points, spin-polarised, 2 steps): 69 min on 32 vCPUs (AMD EPYC).", "r²SCAN+U relaxation, unconverged, 3 runs (spin-polarised): from 3.1 h (44 atoms, 60 k-points, 30 steps) to 4.3 h (44 atoms, 32 k-points, 40 steps) on 16 vCPUs (Intel Xeon), summing to 11 h.", "r²SCAN+U single point with band energies, 3 runs (22 atoms, spin-polarised): from 1.7 min (48 k-points, bands at 15 k-points) to 8.8 min (5×5×5 k-mesh, bands at 231 k-points) on 16 vCPUs (Intel Xeon), summing to 15 min.", "r²SCAN+U+SOC single point with band energies, 2 runs (22 atoms, 48 k-points): 21 min (bands at 15 k-points) and 1.7 h (with a search for the band edges over many further k-points) on 16 vCPUs (Intel Xeon).", "Together these used 443 vCPU-hours."]}}